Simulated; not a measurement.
{"step": "CH3NC(CH3)(O)NCH3* → Me-amd* + O*", "abbreviations": {"Me-amd": "N,N'-dimethylacetamidinate, C4H9N2"}, "face": "Ru(0001)", "about": "Part of a network of reactions for the thermal atomic layer deposition of Ru on itself. The slab was cut from the crystal at rev-vdW-DF2's lattice (a = 2.711, c = 4.276 Å), and is 6.4 Å thick, with its lowest 50% of atoms held. In rev-vdW-DF2's tests of this slab with Cl, CO and an adatom, a finer k-mesh than the energies' moved an energy of adsorption by up to 0.01 eV (0.5%), a wider cell (where the site was the same) by 0.01 eV (0.6%), and more held layers by 0.07 eV (3.3%), where the percentages are of those energies' mean size.", "method": "Plane-wave PAW DFT in our DFT code. rev-vdW-DF2 made the structures and vibrations, from starts that learned potentials proposed, and r²SCAN+rVV10, optB88-vdW and RPBE are single points on those structures. optB88-vdW is close kin to rev-vdW-DF2, so their agreement shows little, and RPBE has no dispersion, so it binds large fragments too weakly. A star marks what is adsorbed. Each fragment is alone in its cell on a clean face, where a film that grows is crowded and rough. Energies are electronic, with no zero-point energy unless they say so. The slab is Ru64, with its lowest 32 atoms held, in a cell of 1.02 nm² by 25 Å, with a dipole correction. Its k-mesh is 2×2 shifted for structures and 3×3 shifted for energies, which are extrapolated from a Gaussian smearing of 0.2 eV. Each energy had a search for lower electronic states. rev-vdW-DF2's also tested for a magnet, and the other methods have spin only where it found one. Wavenumbers are with the slab held still, so by the reduced mass the stretch of a bond to one of its atoms is too low, by up to about half where that atom is much the lighter. Reactants and products are each at their lowest found, and apart, from runs that aren't among those timed here. Atoms count as bonded within 1.22 times the sum of their covalent radii plus 0.1 Å, and hollows of different stacking aren't told apart.", "search": "The learned potential PET-MAD began 18 scans and 40 guesses with the bonds half made, and refined the lowest, which it also tried at 24 other places. Another learned potential climbed from 32 copies of the lowest tops. DFT tried 2 of the lowest paths, and a lower one may exist. Moves between sites and conformers are taken to be faster than the step. One calculator jumped between all these structures, which is the likely cause of any warning on its trajectory's energy.", "known_errors": ["Against 15 barriers of small molecules on Ru, Rh, Ir and NiAl, derived from measurements (three are those of functionals that match molecular beams, one of them RPBE), the mean absolute error was 0.41 eV (46% of the mean size) in rev-vdW-DF2, 0.50 (55%) in r²SCAN+rVV10, 0.35 (39%) in optB88-vdW and 0.16 (18%) in RPBE. On average rev-vdW-DF2 put the 7 from the gas 0.56 eV (77%) too low, the 5 splittings on the surface 0.29 eV (31%) too low and the 3 recombinations 0.28 eV (22%) too high. In rev-vdW-DF2, 29 differences between them of over 0.2 eV (0.87 on average) were 58% off, and 86% had the right sign. So rev-vdW-DF2 missed our pass mark (0.2 eV and 25%, with differences under 50% off and 85% right in sign). RPBE met it. Trends between faces are barely tested. No measured case had a halogen, a precursor or a large ligand, or was on Mo or a silicide.", "A random 162 steps were searched again on PET-MAD alone, about three times as hard and from another seed. In rev-vdW-DF2 its top was over 0.1 eV lower (about 14% of a typical barrier) in 24, and that much higher in 11. Only 10 of the lower ones were converged saddles that lead to the products, and those were at most 0.5 eV lower.", "As a test of the program alone, VASP made r²SCAN+rVV10 single points on the same structures for 1099 steps of smaller fragments without spin. Its barriers differed from our DFT code's by a mean 0.004 eV (0.6% of their mean size), and by at most 0.03."], "outcome": "The top is a saddle that was converged on DFT's forces, with a negative curvature along its mode. DFT relaxations from its two sides gave the structures before and after it. Those could stop at 0.05 eV/Å, so either may be a shelf and no true minimum.", "top_above_the_reactants_eV": {"rev-vdW-DF2": 0.4, "r²SCAN+rVV10": 0.46, "optB88-vdW": 0.38, "RPBE": 0.38, "range": "0.08 eV, 20% of their mean size (0.08 eV without RPBE)"}, "reaction_energy_eV": {"rev-vdW-DF2": -1.24, "r²SCAN+rVV10": -1.32, "optB88-vdW": -1.28, "RPBE": -1.37, "range": "0.13 eV, 10% of their mean size (0.08 eV without RPBE)", "signs": "agree"}, "rates": {"about": "By transition-state theory, at kT/h over the highest in free energy of the top and the two sides, with no tunnelling, diffusion or count of equivalent paths. Where two fragments meet, a constant is per site, and is to be multiplied by both coverages. The adsorbate's atoms vibrate harmonically on a rigid slab, with imaginary modes and those under 50 cm⁻¹ raised to that, which understates the entropy of what is loosely bound.", "°C": [200, 300, 400], "forward": {"rev-vdW-DF2_zero_point_change_to_the_top_eV": -0.03, "rev-vdW-DF2_prefactor_over_the_top_at_300_°C_per_s": "1.8e+13", "log10_rate_constant_per_s": {"rev-vdW-DF2": [9.2, 10.0, 10.5], "r²SCAN+rVV10": [8.7, 9.5, 10.1], "optB88-vdW": [9.4, 10.2, 10.7], "RPBE": [9.5, 10.2, 10.7], "range": [0.8, 0.7, 0.6], "range_without_RPBE": [0.7, 0.7, 0.6]}}, "backward": {"rev-vdW-DF2_zero_point_change_to_the_top_eV": -0.03, "rev-vdW-DF2_prefactor_over_the_top_at_300_°C_per_s": "5.7e+11", "log10_rate_constant_per_s": {"rev-vdW-DF2": [-5.4, -2.4, -0.3], "r²SCAN+rVV10": [-6.8, -3.6, -1.3], "optB88-vdW": [-5.7, -2.6, -0.5], "RPBE": [-6.5, -3.3, -1.1], "range": [1.4, 1.2, 1.0], "range_without_RPBE": [1.4, 1.2, 1.0]}}}, "in_rev-vdW-DF2": {"apart": {"CH3NC(CH3)(O)NCH3*": "N to 2 Ru (×2); O to 1 Ru", "Me-amd*": "N to 2 Ru; N to 1 Ru", "O*": "O to 3 Ru"}, "along_the_path": {"before": {"eV_against_the_top_on_the_structures_mesh": 0.0, "parting_C6–O11_Å": 1.51, "bonded": "N to 1 Ru; O to 2 Ru; N to 2 Ru"}, "top": {"eV_against_the_top_on_the_structures_mesh": 0.0, "parting_C6–O11_Å": 1.61, "bonded": "N to 1 Ru; O to 2 Ru; N to 2 Ru"}, "after": {"eV_against_the_top_on_the_structures_mesh": -1.64, "parting_C6–O11_Å": 3.1, "bonded": "N to 1 Ru; O to 3 Ru; N to 2 Ru"}}, "at_the_top": {"bonds_to_the_slab_Å": {"N5–Ru(s)": [2.01], "O11–Ru(s)": [2.08, 2.12], "N12–Ru(s)": [2.08, 2.2]}, "own_bonds_Å": {"C1–N5": 1.45, "N5–C6": 1.39, "C6–C7": 1.51, "C6–O11": 1.61, "C6–N12": 1.5, "N12–C13": 1.47}, "bader_charge_e": -1.08, "bader_charges_e": {"C1": 0.34, "N5": -1.01, "C6": 0.91, "C7": 0.03, "O11": -0.86, "N12": -0.93, "C13": 0.31}, "work_function_eV": {"clean": 5.3, "with_it": 4.13}, "d_band_centre_of_the_bonded_atoms_when_clean_eV": -1.46, "largest_move_of_a_slab_atom_Å": 0.13, "wavenumbers_cm-1": "201i 91 119 129 146 179 236 245 269 289 317 342 372 397 431 485 523 578 614 733 855 1007 1016 1058 1062 1079 1091 1115 1168 1264 1348 1360 1387 1391 1401 1418 1427 1445 1451 2722 2850 2911 2915 2949 2963 2978 3034 3061", "structure_Å": "C1 0.00 0.00 2.90; H2 0.94 0.57 3.05; H3 0.28 -0.98 2.47; H4 -0.45 -0.19 3.89; N5 -0.92 0.66 2.00; C6 -1.58 1.82 2.41; C7 -1.50 2.17 3.88; H8 -2.00 1.42 4.51; H9 -1.95 3.15 4.07; H10 -0.44 2.23 4.17; O11 -0.92 3.08 1.67; N12 -2.94 1.88 1.78; C13 -3.99 2.44 2.64; H14 -4.96 2.49 2.08; H15 -4.21 1.76 3.49; H16 -3.76 3.45 3.01; Ru(s) -0.87 0.55 0.00; Ru(s) -2.30 2.96 0.12; Ru(s) 0.43 2.95 0.05; Ru(s) -3.58 0.64 0.07"}}, "run_times": ["a search for a fragment's poses with the learned potential PET-MAD (80 atoms): 265 s on 16 vCPUs (AMD EPYC).", "a search for a step's saddles with the learned potential PET-MAD (80 atoms): 760 s on 16 vCPUs (AMD EPYC).", "rev-vdW-DF2 search for a saddle and its ends in our DFT code, with the learned potential PET-MAD choosing the steps (80 atoms): 541 s on 16 vCPUs (AMD EPYC).", "rev-vdW-DF2 relaxation of a slab in our DFT code (64 atoms): 29 s on 16 vCPUs (AMD EPYC).", "rev-vdW-DF2 single point on a slab in our DFT code, with a search for lower electronic states, 3 runs (64 to 80 atoms): 18 to 319 s each on 16 vCPUs (AMD EPYC).", "r²SCAN+rVV10 single point on a slab in our DFT code, with a search for lower electronic states, 2 runs (64 to 80 atoms): 115 to 130 s each on 16 vCPUs (AMD EPYC).", "optB88-vdW single point on a slab in our DFT code, with a search for lower electronic states, 2 runs (64 to 80 atoms): 35 to 49 s each on 16 vCPUs (AMD EPYC).", "RPBE single point on a slab in our DFT code, with a search for lower electronic states, 2 runs (64 to 80 atoms): 31 to 39 s each on 16 vCPUs (AMD EPYC).", "searches for saddles and their ends with a learned potential, and not DFT (80 atoms): 14 s on one shared H100.", "rev-vdW-DF2 force constants of an adsorbate by finite differences in our DFT code, 3 runs (80 atoms): 468 to 524 s each on 16 vCPUs (AMD EPYC)."]}